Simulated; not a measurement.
{"property": "core-level binding energies and their shifts (XPS)", "surface": "bare Ir(111)", "species": "SF6 (sulfur hexafluoride), after a reaction on the surface. It is split into F3S (bonded to the surface's Ir) and 3 × F (bonded to the surface's Ir). Within the adsorbate 3 S–F bonds opened.", "series": ["Core levels of the products of the adsorption of fluorinating gases on bare Ir(111), changing the gas", "Core levels of the products of the adsorption of compounds of S on bare Ir(111), changing the ligands", "Core levels of the products of the adsorption of the compounds MF6 on bare Ir(111), changing the central atom M", "Core levels of the products of the adsorption of SF6 on the close-packed faces of bare metals, changing the metal"], "slab": "The slab was cut from the bulk crystal, with 4 atomic layers. The lowest 2 are held at the bulk's places. Here its cell has 64 Ir, S and 6 F in all, on 1.02 nm², which makes 0.98 of the added species per nm².", "definition": "A binding energy is the energy that takes one electron out of that atom's core shell, with the other electrons relaxed and the nuclei held, as in the main line of an X-ray photoelectron spectrum (XPS). It counts from the Fermi level. For a shift from a gas, the clean face's work function is added. A shift is this line less the other, so that a positive one is a higher binding energy. Its initial-state part is the change in the depth of the shell's Kohn–Sham level without a hole, and its final-state part is the rest, which is negative where the hole is better screened. Satellites, multiplets and vibrations are left out.", "method": "Plane-wave PAW DFT in VASP 6.6.1, in r²SCAN, RPBE and PBEsol, all on that one structure, with a cutoff of 450 eV, real-space projectors, Gaussian smearing of 0.15 eV, a shifted 3×3 mesh, and the Coulomb kernel cut off across the vacuum. The PAW files are Ir, S_GW and F. Each energy is the difference of two self-consistent total energies, with and without the hole (ΔSCF). The hole is spherical and has no spin, and the rest of the core is frozen. The runs have no spin. The electron goes to the Fermi level. Our own classical correction, for a charge and its mirror image with the calculated dipole, takes out the repulsion of the hole's periodic images. Charges are Bader's, from critic2, and count the hole's own. They're only a rough guide to a shift, since a hole makes its atom's basin swell, and the border between two atoms of one element moves easily. So a species' gain of Bader electrons overstates what the hole draws from the slab, most of all where its atom is bonded to the surface. A bond here is a distance within about 0.4 Å of the sum of two covalent radii.", "scale": "The calculation gives only differences, so each functional is made to match one measured line of each element, which no shift depends on: S 2p3/2 at 170.2 eV in H2S gas (as given by Jolly, 1980); F 1s at 694.31 eV in HF gas (as given by Beach, 1985); Ir 4f7/2 at 60.8 eV from the Fermi level in iridium (as given by the X-Ray Data Booklet).", "known_errors": "Our lab check was on faces of metals, clean and with atoms or small molecules. r²SCAN missed 19 measured shifts of the substrate's own top atoms by 0.07 eV on average, or 20% of their mean size (RPBE by 0.06 eV and PBEsol by 0.06 eV), and by 0.1 at most, and had the right sign in 15 of the 15 of 0.2 eV or more. It missed 34 binding energies by 0.20 eV on average, or 0.05% (RPBE by 0.26 eV and PBEsol by 0.27 eV), and by 0.7 at most. In a change of those from one species or surface to another it missed by 0.29 eV, or 23% of the changes' mean size. That met our own marks. It had no case like this one, with such a species on this sort of substrate, so these values' errors may be larger. On the molecules by which we chose the PAW files, r²SCAN's shifts differed on average from those of all-electron PySCF, whose whole core relaxes, by 0.29 eV for S (6%; 6 molecules; 0.05 eV in the final-state part alone) and 0.03 eV for F (3%; 8 molecules; 0.01 eV in the final-state part alone). No all-electron calculation has tested the frozen core of Ir. In tests on Al, Cu or Ru, a line moved by 0.02 eV on average and 0.07 at most with the holes twice as far apart, at the same coverage (6 holes, in PBEsol); by 0.01 eV on average and 0.02 at most with a finer k-mesh (6 holes, in PBEsol); by 0.04 eV on average and 0.14 at most with a cutoff of 600 eV and exact projectors (6 holes, in r²SCAN). At the top of a tall species the holes' distance moved one by 0.11 eV. No thicker slab of a metal was tested. No shift of a surface species from a free molecule was checked against measurements, and such a one also has the error of the face's vacuum level. The lines are for this coverage, and include the field of the species in the other cells. In three PBEsol tests outside metals, a quarter of the coverage moved a line by 0.14 to 0.37 eV, or 14 to 27% of the species' change to the vacuum level. A line also depends on its structure: bonds 0.02 Å shorter moved one molecule's Hf 4f by 0.22 eV.", "substrate": {"about": "Its own lines are of a hole in a supercell of 64 atoms of the bulk crystal, at the slab's calculated lattice. The scales' crystals have lattices of their own, so even a pure metal's line can differ a little from the one that sets its scale.", "binding_energy_eV": {"Ir 4f7/2": {"r²SCAN": 60.81, "RPBE": 60.81, "PBEsol": 60.81}}, "clean_face's_work_function_eV": {"r²SCAN": 5.56, "RPBE": 5.35, "PBEsol": 5.64}, "work_function_with_the_species_in_r²SCAN_eV": 5.88}, "lines": [{"line": "S 2p3/2", "atom": "S1", "which_is": "S in F3S, bonded to 3 F, and to Ir of the surface", "atoms_like_it_with_itself": 1, "bond_lengths_ang": {"F": [1.55, 1.55, 1.55], "surface Ir": [2.05]}, "height_over_the_clean_face's_outermost_heavy_atom_ang": 2.3, "binding_energy_eV": {"r²SCAN": 168.11, "RPBE": 167.86, "PBEsol": 167.83}, "shifts": [{"from": "free SF6's S bonded to 6 F", "eV": {"r²SCAN": -6.41, "RPBE": -6.35, "PBEsol": -6.1}, "initial-state_part_in_r²SCAN_eV": -2.28, "final-state_part_in_r²SCAN_eV": -4.13}], "in_r²SCAN": {"bader_charge_without_and_with_the_hole_e": [2.37, 1.68], "species'_gain_of_bader_electrons_with_the_hole": 1.09, "correction_for_the_hole's_images_already_included_eV": 0.0}}, {"line": "F 1s", "atom": "F2", "which_is": "F, bonded to Ir of the surface", "atoms_like_it_with_itself": 3, "bond_lengths_ang": {"surface Ir": [1.97]}, "height_over_the_clean_face's_outermost_heavy_atom_ang": 2.0, "binding_energy_eV": {"r²SCAN": 681.96, "RPBE": 682.04, "PBEsol": 682.14}, "shifts": [{"from": "free SF6's F bonded to S", "eV": {"r²SCAN": -7.36, "RPBE": -7.2, "PBEsol": -7.01}, "initial-state_part_in_r²SCAN_eV": -3.0, "final-state_part_in_r²SCAN_eV": -4.36}], "in_r²SCAN": {"bader_charge_without_and_with_the_hole_e": [-0.61, -0.01], "species'_gain_of_bader_electrons_with_the_hole": 0.51, "correction_for_the_hole's_images_already_included_eV": -0.01}}, {"line": "F 1s", "atom": "F3", "which_is": "F in F3S, bonded to S", "atoms_like_it_with_itself": 3, "bond_lengths_ang": {"S": [1.55]}, "height_over_the_clean_face's_outermost_heavy_atom_ang": 3.1, "binding_energy_eV": {"r²SCAN": 686.55, "RPBE": 686.42, "PBEsol": 686.48}, "shifts": [{"from": "free SF6's F bonded to S", "eV": {"r²SCAN": -2.77, "RPBE": -2.82, "PBEsol": -2.68}, "initial-state_part_in_r²SCAN_eV": 0.81, "final-state_part_in_r²SCAN_eV": -3.58}], "in_r²SCAN": {"bader_charge_without_and_with_the_hole_e": [-0.66, 0.01], "species'_gain_of_bader_electrons_with_the_hole": 0.78, "correction_for_the_hole's_images_already_included_eV": -0.04}}, {"line": "Ir 4f7/2", "atom": "Ir4", "which_is": "surface Ir bonded to 9 Ir, and to S of the species", "atoms_like_it_with_itself": 1, "bond_lengths_ang": {"Ir": "2.75 to 2.86", "species S": [2.05]}, "height_over_the_clean_face's_outermost_heavy_atom_ang": 0.3, "binding_energy_eV": {"r²SCAN": 61.12, "RPBE": 61.06, "PBEsol": 61.05}, "shifts": [{"from": "the substrate's own line", "eV": {"r²SCAN": 0.31, "RPBE": 0.25, "PBEsol": 0.24}, "initial-state_part_in_r²SCAN_eV": 0.06, "final-state_part_in_r²SCAN_eV": 0.25}], "in_r²SCAN": {"bader_charge_without_and_with_the_hole_e": [0.0, -0.16], "correction_for_the_hole's_images_already_included_eV": 0.0}}, {"line": "Ir 4f7/2", "atom": "Ir5", "which_is": "surface Ir bonded to 9 Ir, and to F of the species", "atoms_like_it_with_itself": 3, "bond_lengths_ang": {"Ir": "2.67 to 2.76", "species F": [1.97]}, "height_over_the_clean_face's_outermost_heavy_atom_ang": 0.0, "binding_energy_eV": {"r²SCAN": 60.88, "RPBE": 60.88, "PBEsol": 60.89}, "shifts": [{"from": "the substrate's own line", "eV": {"r²SCAN": 0.07, "RPBE": 0.07, "PBEsol": 0.08}, "initial-state_part_in_r²SCAN_eV": 0.07, "final-state_part_in_r²SCAN_eV": 0.0}], "in_r²SCAN": {"bader_charge_without_and_with_the_hole_e": [0.3, 0.12], "correction_for_the_hole's_images_already_included_eV": 0.0}}], "agreement_of_the_functionals": {"shifts_whose_sign_they_agree_on": 4, "shifts_whose_sign_they_disagree_on": 0, "other_shifts_within_0.1_eV_of_zero_in_one_or_more": 1, "their_mean_span": "0.18 eV, or 5% of the shifts' mean size"}, "clean_face's_top_atoms'_binding_energies_in_r²SCAN_eV": ["Ir bonded to 9 Ir, 0.0 Å deep: 60.34", "Ir bonded to 12 Ir, 2.2 Å deep: 60.96"], "structure": {"about": "In Å, with z along the outward normal. The atoms with lines are numbered, and the rest of the species and the slab's nearest atoms follow.", "cell_ang": [[10.844, 0.0, 0.0], [-5.422, 9.391, 0.0], [0.0, 0.0, 20.0]], "atoms": ["S1 0.00 0.00 0.00", "F2 -1.42 2.44 -0.31", "F3 0.66 1.14 0.82", "Ir4 0.00 -0.01 -2.05", "Ir5 2.76 -0.01 -2.28", "F 2.81 0.00 -0.31", "F 0.65 -1.13 0.83", "F -1.41 -2.42 -0.32", "F -1.31 0.00 0.82", "Ir -1.36 2.38 -2.28", "Ir -1.37 -2.38 -2.28", "Ir 4.05 0.77 -4.48", "Ir 2.71 -1.54 -4.47", "Ir 5.45 -0.01 -2.34", "Ir 1.36 0.77 -4.45", "Ir 4.09 -2.37 -2.33", "Ir 4.08 2.37 -2.33", "Ir 1.39 -2.40 -2.33", "Ir 1.39 2.39 -2.33", "Ir -2.76 0.01 -2.33", "Ir -1.34 0.78 -4.45", "Ir 0.00 -1.55 -4.45", "Ir 2.71 -4.68 -2.33", "Ir 2.70 4.68 -2.34", "Ir 6.76 -2.36 -2.33", "Ir 5.44 -4.68 -2.33", "Ir 6.75 2.34 -2.33", "Ir 5.44 4.67 -2.33"]}, "run_times": ["the ground state of a slab in VASP, in PBEsol and then RPBE and then r²SCAN (71 atoms): 1,805 s on 16 vCPUs (Intel Xeon).", "a core hole of a slab in VASP, in PBEsol and then RPBE and then r²SCAN, 5 runs (71 atoms): 1,521 to 2,603 s each on 16 vCPUs (AMD EPYC, Intel Xeon)."]}